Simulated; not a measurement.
{"material": "amorphous SiO₂/largely crystalline HfO₂ with an oxide layer of Ta", "family": "dipole layers between amorphous silica and largely crystalline hafnia", "design": {"dopant": "Ta", "codopant": null, "share": 50}, "added_cations_1e14_per_cm2": {"Ta": 7.26}, "method": "Learned potentials made this structure. NEP89 quenched the two films, and PET-MAD relaxed them, and then, with every mass set to 25 u, melted the middle of the stack at 5000 K, held it at 3200 K for 4.5 ps, cooled it to 1400 K in 9 ps and then to 100 K, and relaxed it. r²SCAN at 500 eV (PAW, Γ point, dipole correction) then relaxed it for up to 12 steps, towards 0.12 eV/Å. Atoms tagged 0 stayed where the potentials put them, and those tagged 2 moved as one body. The undoped stacks' and crystalline oxides' values were calculated beforehand in the DFT code, with the same PAW files. A threshold shift is the vacuum step of a blank, which is the same stack with a layer of HfO₂, less this stack's.", "check_against_measurements": "This method missed its check: for six elements, differences between mean shifts were 0.32 V off, where 0.25 was allowed and predicting no change gives 0.44. That supports a large change's direction, and not its size. The other quantities are unchecked.", "limits": "There is no silicon channel, gate metal or fixed charge, and the layer was put at the interface by hand. The potentials have no explicit long-range electrostatics. PET-MAD's energies favour large dipoles more than r²SCAN's do, so it probably exaggerates differences between layers. The slab's free faces can set its gap. The melt's height is fixed by an assumed volume for each oxide, which the added thickness mostly repeats.", "note": "This is one small glass. Its step scatters from glass to glass by 0.6 to 1.2 V, depending on the layer, so only the mean of many is a prediction. A state's shares are as the DFT code divides it among the atoms, and another division would give other shares.", "zero_of_the_shifts": "The blank only adds HfO₂ to HfO₂, which should shift nothing, yet its vacuum step lies 0.26 ± 0.05 V from that of the stack with no layer, for an unknown cause. So the zero of these shifts is unsure by about that much, and those from the blank were mostly more negative than the measured ones. This layer's mean shift is negative from the blank and positive from the stack with no layer, so the calculation doesn't show which way it moves a threshold.", "threshold_shift_of_all_cells_V": {"mean": -0.119, "standard_error": 0.067, "cells": 127, "mean_from_the_stack_with_no_layer": 0.142}, "r2SCAN": {"vacuum_step_hafnia_less_silica_eV": -1.188, "slab_gap_eV": 3.762, "highest_filled_state_shares": {"Si": 0.0, "O": 0.94, "Hf": 0.05, "Ta": 0.0}, "lowest_empty_state_shares": {"Si": 0.0, "O": 0.32, "Hf": 0.09, "Ta": 0.58}, "threshold_shift_V": -0.653, "largest_force_left_eV_per_angstrom": 0.087, "dopants": {"Ta": {"effective_coordination_number": 4.96, "oxygen_bond_angstrom": 1.922, "share_of_its_oxygens_on_Si": 0.11, "share_of_its_oxygens_on_Hf": 0.71}}, "Si_O_Si_bridges": 45, "oxygens_on_one_Si": 6, "O_O_bonds": 0}, "structure_from_the_learned_potentials": {"cell_angstrom": [10.5, 10.5, 30.0], "elements": "Si O O O O Si Si O O O Si O Si O O Si Si O Si Si O O O O O O O Si O O Si O O O O O O O Si O Si Si O O Si O Si O O O O Si O O O O Si O O O Si O O Si O O Si O O Si Si Si O O O O Hf O O Hf Hf O O O O O Hf O O O O O Hf O O O Hf O O O O O O Hf O O Hf Hf Hf O O O O O Hf O O Hf Hf Hf O O Hf O O Hf O O O O Hf Hf O O Hf O Hf O Hf Hf O Hf Hf O O O O O Ta O Ta O Ta Ta O O O Ta O O Ta O O Ta O O O O Ta O O O", "tags": "1111101001001000110101010100110100111100100110101001001000011110010110111121112112111211121211222122111121221212211111122222212121221122221222221111111111111111111111111111", "positions_angstrom": [[7.291, 4.107, 14.181], [7.317, 8.868, 12.199], [2.127, 8.522, 11.456], [9.311, 1.895, 11.1], [7.741, 5.245, 13.074], [1.683, 9.349, 5.986], [9.133, 6.939, 9.629], [3.358, 4.165, 8.582], [4.925, 0.256, 5.744], [8.478, 8.329, 9.97], [9.61, 0.079, 6.17], [5.833, 0.377, 8.21], [3.142, 2.102, 11.498], [0.012, 7.313, 8.862], [5.95, 8.423, 5.414], [5.747, 9.278, 8.48], [8.04, 1.728, 10.047], [0.496, 4.422, 16.034], [7.364, 8.308, 6.258], [6.021, 2.158, 12.115], [2.105, 6.207, 7.829], [10.416, 4.576, 12.452], [8.967, 1.576, 5.992], [10.476, 2.007, 13.574], [4.511, 8.769, 7.535], [5.813, 8.906, 10.037], [7.072, 8.589, 7.842], [4.584, 9.181, 5.941], [6.756, 2.505, 10.698], [2.658, 0.619, 11.939], [1.116, 0.447, 8.291], [3.844, 9.338, 14.907], [8.209, 4.13, 6.682], [3.106, 8.949, 5.263], [9.719, 6.791, 13.695], [6.62, 2.295, 18.818], [4.488, 2.638, 12.196], [9.377, 1.795, 16.518], [8.014, 2.541, 6.914], [8.266, 6.064, 8.583], [7.076, 10.132, 13.189], [0.682, 6.831, 7.458], [0.907, 7.991, 6.379], [2.029, 3.218, 11.858], [7.324, 9.181, 10.626], [1.533, 2.036, 8.276], [9.738, 1.069, 12.476], [8.243, 2.182, 8.486], [1.383, 4.964, 10.052], [2.145, 10.183, 7.298], [6.48, 2.259, 6.507], [1.591, 10.05, 11.322], [10.131, 0.107, 7.728], [10.202, 5.732, 6.802], [6.818, 2.839, 13.315], [7.892, 6.78, 6.089], [8.597, 5.654, 7.033], [3.987, 2.076, 7.316], [8.492, 9.428, 5.851], [9.21, 6.213, 11.057], [1.332, 4.664, 11.657], [3.479, 6.545, 10.107], [7.733, 0.16, 10.164], [5.31, 1.259, 6.948], [0.48, 10.253, 5.292], [3.504, 1.962, 9.93], [3.064, 2.584, 8.514], [1.305, 10.357, 9.767], [4.226, 7.414, 12.574], [2.675, 5.5, 9.149], [2.986, 7.142, 11.557], [9.23, 5.703, 12.579], [9.241, 9.097, 15.569], [9.721, 7.959, 19.377], [2.086, 9.27, 22.923], [8.739, 10.441, 19.074], [9.028, 1.425, 20.605], [1.969, 3.024, 18.916], [9.085, 9.27, 22.922], [6.019, 2.716, 16.857], [3.624, 4.526, 19.216], [3.836, 8.944, 24.736], [6.541, 7.129, 18.718], [4.881, 8.34, 20.231], [3.722, 0.193, 21.031], [2.082, 1.298, 22.722], [2.244, 1.685, 20.598], [0.397, 2.606, 20.895], [7.392, 2.723, 21.018], [5.585, 4.019, 22.922], [4.068, 5.772, 17.565], [9.086, 4.022, 22.925], [5.642, 1.562, 20.583], [2.834, 3.825, 16.346], [3.835, 1.251, 24.676], [0.334, 6.503, 24.686], [3.837, 10.383, 23.205], [0.188, 5.386, 21.07], [7.336, 6.502, 24.681], [2.086, 4.022, 22.92], [7.425, 5.312, 21.068], [5.454, 0.109, 19.156], [3.936, 2.782, 20.63], [5.688, 6.523, 20.622], [0.338, 3.692, 24.735], [2.808, 6.513, 15.146], [5.585, 7.798, 24.312], [0.334, 10.385, 23.206], [5.475, 9.977, 16.2], [7.334, 3.692, 24.737], [7.183, 4.29, 17.512], [0.334, 8.946, 24.735], [9.083, 1.298, 22.725], [2.017, 8.616, 19.474], [6.953, 9.184, 19.447], [8.062, 6.526, 16.262], [3.88, 5.576, 20.941], [0.261, 4.143, 19.528], [6.163, 6.058, 17.1], [9.085, 7.798, 24.312], [9.086, 6.55, 22.728], [3.837, 6.502, 24.684], [5.585, 2.547, 24.311], [5.583, 1.297, 22.725], [0.335, 1.252, 24.678], [9.023, 6.608, 20.666], [7.334, 8.943, 24.736], [0.319, 0.074, 20.812], [5.583, 6.545, 22.728], [5.561, 7.25, 15.562], [9.085, 2.547, 24.311], [2.084, 7.799, 24.316], [5.694, 4.801, 19.431], [7.259, 0.151, 21.064], [0.336, 5.137, 23.213], [5.586, 9.269, 22.92], [3.836, 5.136, 23.21], [7.336, 1.251, 24.682], [8.701, 10.474, 16.932], [7.336, 5.134, 23.21], [2.084, 6.55, 22.731], [2.086, 2.547, 24.308], [7.337, 10.385, 23.208], [3.835, 3.693, 24.736], [4.334, 1.239, 16.298], [8.46, 0.471, 13.276], [0.192, 10.303, 12.097], [6.908, 1.046, 16.309], [10.303, 2.796, 15.312], [5.997, 0.569, 12.408], [4.134, 7.622, 14.475], [0.21, 10.04, 17.54], [0.328, 9.412, 19.228], [2.037, 5.514, 16.632], [6.508, 9.579, 14.55], [0.587, 6.94, 16.503], [9.177, 2.832, 19.133], [7.508, 3.97, 19.441], [1.711, 5.409, 18.549], [2.613, 0.67, 18.73], [9.538, 7.281, 15.524], [4.39, 3.014, 18.016], [2.121, 5.956, 12.274], [2.824, 2.042, 17.165], [6.122, 4.297, 15.314], [1.412, 1.77, 16.006], [8.697, 3.742, 14.869], [7.436, 7.884, 20.939], [3.726, 9.484, 19.267], [9.026, 5.264, 19.119], [4.194, 9.033, 17.552], [7.067, 9.288, 17.394]]}, "structure_after_r2SCAN": {"cell_angstrom": [10.5, 10.5, 30.0], "elements": "Si O O O O Si Si O O O Si O Si O O Si Si O Si Si O O O O O O O Si O O Si O O O O O O O Si O Si Si O O Si O Si O O O O Si O O O O Si O O O Si O O Si O O Si O O Si Si Si O O O O Hf O O Hf Hf O O O O O Hf O O O O O Hf O O O Hf O O O O O O Hf O O Hf Hf Hf O O O O O Hf O O Hf Hf Hf O O Hf O O Hf O O O O Hf Hf O O Hf O Hf O Hf Hf O Hf Hf O O O O O Ta O Ta O Ta Ta O O O Ta O O Ta O O Ta O O O O Ta O O O", "tags": "1111101001001000110101010100110100111100100110101001001000011110010110111121112112111211121211222122111121221212211111122222212121221122221222221111111111111111111111111111", "positions_angstrom": [[7.512, 4.142, 14.184], [7.384, 8.91, 12.197], [2.229, 8.514, 11.439], [9.421, 1.883, 11.064], [7.915, 5.324, 13.124], [1.683, 9.349, 5.986], [9.143, 6.929, 9.629], [3.358, 4.165, 8.582], [4.925, 0.256, 5.744], [8.465, 8.306, 9.966], [9.61, 0.079, 6.17], [5.833, 0.377, 8.21], [3.224, 2.098, 11.492], [0.012, 7.313, 8.862], [5.95, 8.423, 5.414], [5.747, 9.278, 8.48], [8.108, 1.73, 10.053], [0.851, 4.543, 15.796], [7.364, 8.308, 6.258], [6.116, 2.195, 12.152], [2.105, 6.207, 7.829], [10.548, 4.619, 12.499], [8.967, 1.576, 5.992], [10.685, 1.988, 13.521], [4.511, 8.769, 7.535], [5.829, 8.934, 10.046], [7.072, 8.589, 7.842], [4.584, 9.181, 5.941], [6.848, 2.514, 10.731], [2.736, 0.613, 11.92], [1.116, 0.447, 8.291], [4.171, 9.394, 14.976], [8.209, 4.13, 6.682], [3.106, 8.949, 5.263], [9.921, 6.9, 13.635], [7.002, 2.41, 18.814], [4.571, 2.634, 12.189], [9.766, 1.934, 16.532], [8.014, 2.541, 6.914], [8.266, 6.064, 8.583], [7.225, 10.174, 13.195], [0.682, 6.831, 7.458], [0.907, 7.991, 6.379], [2.13, 3.232, 11.851], [7.347, 9.196, 10.621], [1.533, 2.036, 8.276], [9.878, 1.077, 12.445], [8.243, 2.182, 8.486], [1.406, 4.99, 10.08], [2.145, 10.183, 7.298], [6.48, 2.259, 6.507], [1.677, 10.035, 11.302], [10.131, 0.107, 7.728], [10.202, 5.732, 6.802], [6.906, 2.934, 13.318], [7.892, 6.78, 6.089], [8.597, 5.654, 7.033], [3.987, 2.076, 7.316], [8.492, 9.428, 5.851], [9.301, 6.204, 11.047], [1.451, 4.686, 11.682], [3.529, 6.535, 10.083], [7.78, 0.167, 10.163], [5.31, 1.259, 6.948], [0.48, 10.253, 5.292], [3.545, 1.964, 9.917], [3.064, 2.584, 8.514], [1.352, 10.347, 9.755], [4.389, 7.466, 12.519], [2.675, 5.5, 9.149], [3.12, 7.151, 11.556], [9.386, 5.773, 12.588], [9.568, 9.222, 15.519], [10.127, 8.111, 19.387], [2.505, 9.399, 22.9], [9.159, 10.589, 19.047], [9.435, 1.554, 20.584], [2.359, 3.132, 18.892], [9.504, 9.399, 22.899], [6.392, 2.799, 16.865], [4.009, 4.664, 19.156], [4.256, 9.073, 24.713], [6.915, 7.272, 18.695], [5.266, 8.462, 20.261], [4.13, 0.317, 21.015], [2.501, 1.426, 22.699], [2.644, 1.81, 20.58], [0.802, 2.74, 20.878], [7.794, 2.854, 20.997], [6.004, 4.147, 22.899], [4.406, 5.904, 17.541], [9.505, 4.151, 22.902], [6.042, 1.682, 20.563], [3.162, 3.94, 16.344], [4.254, 1.38, 24.653], [0.753, 6.632, 24.663], [4.256, 10.512, 23.182], [0.594, 5.516, 21.042], [7.755, 6.631, 24.658], [2.506, 4.151, 22.897], [7.819, 5.432, 21.033], [5.847, 0.22, 19.135], [4.343, 2.894, 20.591], [6.082, 6.65, 20.593], [0.757, 3.821, 24.712], [3.16, 6.636, 15.115], [6.004, 7.927, 24.289], [0.754, 10.514, 23.183], [5.815, 10.08, 16.25], [7.753, 3.821, 24.714], [7.592, 4.375, 17.49], [0.754, 9.075, 24.712], [9.502, 1.427, 22.702], [2.409, 8.712, 19.478], [7.361, 9.312, 19.435], [8.404, 6.65, 16.262], [4.293, 5.672, 20.905], [0.645, 4.268, 19.513], [6.519, 6.137, 17.111], [9.504, 7.927, 24.289], [9.506, 6.678, 22.705], [4.256, 6.631, 24.661], [6.004, 2.675, 24.288], [6.002, 1.426, 22.702], [0.754, 1.381, 24.655], [9.427, 6.737, 20.644], [7.753, 9.072, 24.713], [0.733, 0.209, 20.786], [6.002, 6.674, 22.705], [5.904, 7.234, 15.513], [9.504, 2.676, 24.288], [2.504, 7.928, 24.292], [6.092, 4.961, 19.339], [7.67, 0.279, 21.037], [0.755, 5.266, 23.19], [6.005, 9.397, 22.896], [4.255, 5.265, 23.187], [7.755, 1.38, 24.659], [9.09, 10.598, 16.91], [7.755, 5.263, 23.187], [2.503, 6.678, 22.708], [2.505, 2.676, 24.284], [7.756, 10.514, 23.185], [4.254, 3.822, 24.712], [4.685, 1.336, 16.316], [8.592, 0.528, 13.255], [0.279, 10.27, 12.082], [7.273, 1.134, 16.271], [10.62, 2.877, 15.225], [6.102, 0.617, 12.496], [4.502, 7.717, 14.436], [0.596, 10.119, 17.483], [0.744, 9.55, 19.192], [2.356, 5.627, 16.56], [6.751, 9.579, 14.576], [0.89, 7.033, 16.442], [9.572, 2.958, 19.119], [7.907, 4.101, 19.418], [2.041, 5.503, 18.472], [2.967, 0.763, 18.723], [9.843, 7.402, 15.472], [4.756, 3.132, 17.983], [2.285, 5.951, 12.29], [3.159, 2.162, 17.149], [6.409, 4.366, 15.367], [1.766, 1.899, 15.957], [8.93, 3.704, 14.8], [7.84, 8.005, 20.919], [4.111, 9.592, 19.292], [9.422, 5.397, 19.094], [4.598, 9.096, 17.593], [7.471, 9.416, 17.393]]}, "run_times": ["melt and quench of 2 cells with the learned potential PET-MAD, 64 runs (172 atoms): 2,169 to 5,211 s each on 4 vCPUs (AMD EPYC, Intel Xeon).", "r²SCAN relaxation, 128 runs (172 atoms): 123 to 933 s each on 16 vCPUs (AMD EPYC, Intel Xeon).", "HSE06 single point, 4 runs (172 atoms): 501 to 856 s each on 16 vCPUs (AMD EPYC, Intel Xeon)."]}